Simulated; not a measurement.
{"formula": "Fe2HfSb", "space_group": "P6_3/mmc", "property": "electric field gradients and quadrupole couplings", "method": {"name": "r²SCAN", "program": "dft", "known_error": "In our tests on 74 crystals, none a known magnet or with a U, 83 quadrupole couplings lay typically 10% from the measured ones, but small ones can be far off, and in four salts with nearly degenerate d orbitals Fe's Mössbauer splittings were mostly 1.6 to 3 times too large."}, "notes": ["The gradients are for atoms at rest. Vzz is the tensor's principal value of largest size. A coupling is the size of eQVzz/h, for the isotope's tabulated quadrupole moment Q (Stone, IAEA, INDC(NDS)-0833, 2021).", "Spin–orbit coupling is left out, which can move the gradients at and beside Hf and Sb. In our tests it moved some heavy elements' by next to nothing, and Bi's in Bi₂Se₃ by over half.", "The gradients are those of the magnetic state, whose order, uneven filling of the orbitals or slight distortion can give a site a gradient or an asymmetry that the structure's symmetry forbids. Where it makes a site's atoms differ, the largest is given. An NQR line leaves out the hyperfine field of that order, which would split it.", "The remaining notes are on the crystal's structure and ground state.", "r²SCAN puts the magnetic metals Cr, Fe and Co too low in energy beside many of their compounds, so one that has been made can seem unstable, most of all where that element is among its competing phases.", "r²SCAN can give a metal moments that are too large, or that the real one lacks, and can choose the wrong order."], "caution": "Some of these results are doubtful; see the notes after them.", "values": {"sites": {"Fe": {"Vzz_1e21_V_per_m2": -3.59, "asymmetry": 0.38}, "Hf": {"Vzz_1e21_V_per_m2": -1.97, "asymmetry": 0.74, "isotope": "177Hf", "quadrupole_coupling_size_MHz": 160, "highest_NQR_line_MHz": 32.4}, "Sb": {"Vzz_1e21_V_per_m2": 5.76, "asymmetry": 0.17, "Vzz_axis": "at 82° to its shortest bond (to Fe)", "isotope": "121Sb", "quadrupole_coupling_size_MHz": 75.6, "highest_NQR_line_MHz": 22.5}}}, "structure": {"cell": {"a": 4.3, "c": 8.152}, "sites": [["Fe", "4f", "1/3", "2/3", 0.6035], ["Hf", "2c", "1/3", "2/3", 0.25], ["Sb", "2a", 0, 0, 0]], "relaxed_in": "r²SCAN", "starting_structure": "a calculated one from the Alexandria database"}, "ground_state": {"method": "r²SCAN", "program": "dft", "energy_above_hull_meV_per_atom": 193, "magnetic_order": "antiferromagnetic"}, "notes_on_the_results": {"notes": ["By Löwdin's projections, Sb's p orbital along the axis of Vzz holds 1.22 electrons, and the two across it 1.26 each on average. These counts move charge from anions to cations, so they compare only between sites with like neighbours, and to about 0.03 electron. In our tests an imbalance of under 0.2 electron followed the gradient poorly.", "At Fe and Hf, a coarser mesh of k-points may change the gradient by up to a quarter, or by 0.04 × 10²¹ V/m² where it is small."]}, "run_times": {"this_property": ["r²SCAN single point with electric field gradients, 2 runs (16 atoms, spin-polarised): 66 s (756 k-points) and 67 s (360 k-points) on 16 vCPUs (Intel Xeon).", "r²SCAN single point (16 atoms, 360 k-points, spin-polarised): 51 s on 16 vCPUs (Intel Xeon).", "Together these used 49 vCPU-minutes."]}}